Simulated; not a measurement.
{"formula": "Rb2CePd3S6", "space_group": "Fmmm", "property": "spin–orbit splittings at the band edges", "method": {"name": "r²SCAN with spin–orbit coupling", "program": "dft", "known_error": "In our tests on 11 semiconductors with no atom heavier than tellurium, r²SCAN's split-off energies were typically 5% under the measured ones (in Carrier and Wei, arXiv:cond-mat/0403409), while its gaps are usually too narrow, and its spin splittings have had only one test against measurement (Sakano et al., arXiv:1205.3005)."}, "notes": ["The bands, and so the gap, were made self-consistent with spin–orbit coupling, with no atom moved.", "The crystal has an inversion, which with time reversal keeps every level twofold, so no band's spins are split.", "Coordinates of k are in the reciprocal axes of the conventional cell.", "The remaining notes are on the crystal's structure and ground state.", "r²SCAN leaves the 4f electron of trivalent Ce at the Fermi level, which can make an insulator a metal. A partly filled 4f shell has several states in r²SCAN, and a calculation can end in one that is up to 0.1 eV per atom above the lowest."], "caution": "The crystal's structure or ground state is in some doubt; see the notes after the results.", "values": {"r²SCAN_gap_without_the_coupling_eV": 0.92, "r²SCAN_gap_with_the_coupling_eV": 0.83, "valence_top_at": "near k = (0.67, 0, 0)", "conduction_bottom_at": "Γ", "valence_spin_splitting_meV": 0, "valence_spin_splitting_coefficient_α_eV_Å": 0, "conduction_spin_splitting_meV": 0, "conduction_spin_splitting_coefficient_α_eV_Å": 0}, "structure": {"cell": {"a": 9.781, "b": 14.294, "c": 16.963}, "sites": [["Rb", "8f", 0.25, 0.25, 0.25], ["Rb", "8h", 0, 0.2037, 0], ["Ce", "8i", 0, 0, 0.3313], ["Pd", "8g", 0.3241, 0, 0], ["Pd", "16n", 0.1606, 0, 0.1558], ["S", "16m", 0, 0.1118, 0.1972], ["S", "32p", 0.1933, 0.1128, 0.4005]], "relaxed_in": "r²SCAN+rVV10", "starting_structure": "a guess, made by putting other elements into another crystal's structure, and relaxing or resizing it with learned potentials"}, "ground_state": {"method": "r²SCAN+rVV10", "program": "dft", "energy_above_hull_meV_per_atom": 0, "magnetic_order": "none"}, "notes_on_the_results": {"notes": ["Without the coupling, neither edge is a threefold level that lies clear of the other bands, so no split-off energy is given.", "The remaining notes are on the crystal's structure and ground state.", "At its size, the gap in r²SCAN+rVV10 is typically 20 to 40% too narrow, by our tests, and can be under half the real one.", "Its Ce comes out tetravalent, with no moment, which is doubtful in a compound without N, O, F or Cl: in our tests Ce was trivalent in all 30 such compounds that had a gap and a measured structure, though most of their formulas ask for that. So the real crystal, if it exists, may have moments on Ce, and then a narrower gap or none, whatever the method's usual error."]}, "run_times": {"this_property": ["r²SCAN single point (24 atoms, 16 k-points): 30 s on 4 vCPUs (Intel Xeon).", "r²SCAN single point (24 atoms, 72 k-points): 11 s on 16 vCPUs (Intel Xeon).", "r²SCAN single point with band energies, 2 runs (24 atoms, 45 k-points): 21 s (bands at 53 k-points) and 32 s (bands at 43 k-points) on 16 vCPUs (Intel Xeon).", "r²SCAN+SOC single point with band energies (24 atoms, 32 k-points, with a search for the band edges over many further k-points): 28 s on 16 vCPUs (Intel Xeon).", "Together these used 27 vCPU-minutes."]}}